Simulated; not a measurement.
{"property": "charge levels of a point defect", "host": "zinc-blende ZnSe", "formula": "ZnSe", "space_group": "F-43m", "defect": "Al on a site of Zn", "symbol": "Al_Zn", "method": "The defects' values and the gaps are calculated by DFT, and not measured. The main ones are the hybrid HSE06's, with r²SCAN's beside them where those were obtained. The program is the DFT code, a plane-wave PAW code, at 420 eV, with one mean-value k-point in each supercell. In every functional the cell is held at r²SCAN's lattice, and the host's sites and the distances between them are r²SCAN's. At each charge r²SCAN relaxed many starts in the small cell (sites, bonds made or broken, spins and random moves), and the best of those in the main cell. HSE06 then relaxed the best few at the charges that might be stable, with further starts where a carrier might settle on one atom. Charged cells have Kumagai and Oba's correction (Phys. Rev. B 89, 195205), by our own code, with the static permittivity. Band edges are the perfect crystal's in the same functional, a hybrid's from a coarse mesh plus r²SCAN's change to a fine one, and they aren't shifted to the measured gap. As a check of the size, r²SCAN's lowest structures were relaxed again in the large cell. There is no spin–orbit coupling, dispersion term or vibrational energy. Each run's spin is collinear and fixed. Open shells with no net spin were tried only on dangling bonds in a covalent crystal, or where some moments had turned over by themselves. Holes on separate anions were mostly tried only with parallel spins, so their net spin is undecided.", "known_error": "Against 60 measured levels of pairs, most of them in Si and none a deep one in an oxide, this method's HSE06 missed by 0.09 eV on average and by at most 0.42, so close levels or spins may be in the wrong order, and 14 of the 60 came out metastable or at or beyond a band's edge. Against 18 measured binding energies HSE06 missed by 0.21 eV on average and by at most 0.74, nearly always binding too strongly. Other functionals' values weren't checked against measurements. Levels in wide-gap oxides and nitrides are probably less sure, since they move with the share of exact exchange. The large cell moved about 95% of r²SCAN's levels and bindings by 0.09 eV or less, though it tends to move a layered host's further. Searching 61 defects again, with three times the random moves, found a lower state in HSE06 for 5 of them, by 0.2 to 0.5 eV, and at 7 of 183 stable charges.", "definitions": "Each charge has the lowest sites, shape and spin that were found for it, so a level may join states on unlike sites. Levels are thermodynamic. Stable charges, structures and unlabelled values are HSE06's. A level at or just beyond an edge is of a localised state, and may lie inside the real gap, above all where HSE06's is too narrow. Another functional's values are for the same charges, from its own valence band, and may lie outside its own gap. They're left out where no such state was obtained in it, or its lowest isn't counted. A state isn't counted if a carrier has over 30% of its weight spread on the far half of the atoms, so shallow, hydrogen-like levels are missing, and such a donor or acceptor shows as charged across the gap. Nor is one in which the host breaks down at an extreme charge, by joining its anions with more holes than the parts bring or by further atoms leaving their sites, though most that have a milder charge's shape do count, as do most pairs with v_O at +2. Such states weren't searched in full. A state's energy is its cell's less the perfect cell's, with its electrons exchanged at the valence band's top and no reservoir for its atoms. Its nearest atoms are in Å from its middle. An atom's moment is the spin in its share of the cell, which can be a neighbour's dangling bond's. A small v is a vacancy.", "notes_with_values_in_HSE06_unless_they_name_another_method": [], "band_gap_eV": {"HSE06": 2.42, "r2SCAN": 1.87}, "stable_charges_in_HSE06": [1], "charge_transition_levels": [], "states": [{"method": "HSE06", "charge": 1, "stable_for_fermi_levels_eV": [0.0, 2.42], "net_spin_μB": 0, "structure": "One Al lies on a 4-fold site of Zn, with 4 Se at 2.40 Å.", "energy_eV": {"HSE06": 2779.512}, "of_which_Kumagai_Oba_correction_eV": 0.12, "nearest_atoms": ["Al 0.00 0.00 0.00", "Se -1.39 1.39 -1.39", "Se -1.39 -1.39 1.39", "Se 1.39 -1.39 -1.39", "Se 1.39 1.38 1.39"]}], "search": {"charges_tried": [-1, 0, 1, 2, 3], "r2SCAN_relaxations_in_the_small_cell": 191, "r2SCAN_relaxations_in_the_main_cell": 10, "HSE06_relaxations": 1}, "host_crystal": {"lattice": "relaxed in r²SCAN", "primitive_cell_Å": ["2.8330 -2.8330 0.0000", "-2.8330 0.0000 -2.8330", "2.8330 2.8330 0.0000"], "atoms_Å": ["Zn 0.0000 0.0000 0.0000", "Se 1.4165 -1.4165 -1.4165"], "static_permittivity_in_r2SCAN_xx_yy_zz": [9.5, 9.5, 9.5], "supercells": {"small": {"atoms": 64, "nearest_image_Å": 11.3}, "main": {"atoms": 216, "nearest_image_Å": 17.0, "matrix": [[-3, 0, 3], [-3, 0, -3], [-3, -6, -3]], "k_point": [0.23, -0.23, -0.25]}, "large": {"atoms": 440, "nearest_image_Å": 23.7}}}, "run_times": ["search of many r²SCAN relaxations, four at a time, in the small cell, 5 runs (64 atoms): 475 to 1,455 s each on 16 vCPUs (AMD EPYC).", "r²SCAN relaxation, in the main cell: 73 s on 32 vCPUs (AMD EPYC).", "r²SCAN relaxation, in the main cell, 10 runs: 6 to 18 s each on one H100.", "HSE06 band edges, in the primitive cell (2 atoms): 11 s on 32 vCPUs (AMD EPYC).", "r²SCAN band edges, in the primitive cell, 2 runs (2 atoms): 5 to 31 s each on 32 vCPUs (AMD EPYC).", "HSE06 relaxation, in the main cell, 2 runs: 16 to 19 s each on one H100.", "r²SCAN relaxation, in the large cell, 2 runs: 13 to 17 s each on one H100."]}